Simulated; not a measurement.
{"formula": "BaAgBiSe3", "space_group": "P2_1/m", "property": "refractive index and optical absorption", "method": {"name": "r²SCAN+rVV10 by independent particles, moved to HSE06's gap, without excitons, local fields, phonons or spin–orbit coupling", "program": "dft", "known_error": "In our tests on 54 crystals with direct gaps over 1.2 eV, it missed the refractive index measured below the gap by 3% on average, while Abbe numbers were about a quarter too high, and absorption near the edge was often only half the measured."}, "notes": ["If p, d or f levels of Bi form a band edge, spin–orbit coupling mixes them, which can brighten a weak or forbidden transition, though not one that parity forbids, and can shrink the spread between polarisations.", "The onsets share the error of HSE06's gap. In our tests on 56 compounds of Tl, Pb or Bi, HSE06 without spin–orbit coupling missed the measured gap by 0.5 eV on average, and was usually too wide.", "Coordinates of k are in the reciprocal axes of the conventional cell.", "The remaining notes are on the crystal's structure and ground state.", "r²SCAN+rVV10 puts Cu's and Ag's filled d levels too high, so such a compound's gap is typically 0.6 to 1.1 eV too narrow, and can close.", "With spin–orbit coupling a gap in r²SCAN+rVV10 is usually too narrow, so it needn't be nearer the real one than the gap without."], "caution": "Some of these results are doubtful; see the notes after them.", "values": {"refractive_index_at_long_wavelengths": 2.97, "electronic_permittivity": 8.8, "refractive_index_at_589_nm": 3.42, "refractive_index_at_589_nm_by_polarisation": {"nearly perpendicular to the bc plane": 3.33, "at 3° from c": 3.39, "along b": 3.53}, "birefringence_at_long_wavelengths": 0.138, "birefringence_at_589_nm": 0.198, "abbe_number": null, "onset_of_direct_absorption_at_1_per_μm_eV": 2.22, "onset_above_band_gap_eV": 0.64, "onset_of_direct_absorption_at_10_per_μm_eV": 2.75, "direct_absorption_at_589_nm_per_μm": 0.84, "efficiency_of_an_ideal_solar_cell_0.5_μm_thick_by_direct_absorption_percent": 16.5}, "structure": {"cell": {"a": 8.703, "b": 4.304, "c": 9.486, "beta": 105.05}, "sites": [["Ag", "2e", 0.0828, 0.25, 0.0867], ["Ba", "2e", 0.2004, 0.25, 0.7516], ["Bi", "2e", 0.6769, 0.25, 0.6541], ["Se", "2e", 0.1002, 0.25, 0.3778], ["Se", "2e", 0.5547, 0.25, 0.3395], ["Se", "2e", 0.7536, 0.25, 0.9782]], "relaxed_in": "r²SCAN+rVV10", "starting_structure": "a calculated one from the Alexandria database"}, "ground_state": {"method": "r²SCAN+rVV10", "program": "dft", "energy_above_hull_meV_per_atom": 8, "magnetic_order": "none"}, "notes_on_the_results": {"notes": ["Every transition is moved up by 0.42 eV, which makes the least direct gap 1.65 eV, as in HSE06. The band gap in HSE06 is 1.58 eV, and without phonons nothing is absorbed between the two.", "The transition across r²SCAN+rVV10's least direct gap, at the zone-boundary point k = (0.5, 0, −0.5), is forbidden or nearly so: its Kane energy 2|p|²/m is under 0.01 eV. The first transition at that point whose mean Kane energy is 1 eV or more lies 1.14 eV higher.", "Direct absorption that is under 1 per μm, but can still matter in a thick piece, begins at the least direct gap of 1.65 eV.", "Some polarisation reaches 1 per μm at 2.00 eV, and at 2.36 eV all of them do, a spread of 0.35 eV. The first polarisation lies at 36° from a and the last at 40° from c, 79° apart.", "Up to 9 eV, the mean ε₂, smoothed, has a peak of 17 at 3.9 eV.", "Light of 589 nm lies above the direct gap, so the index there is the real part of a complex one, which we haven't tested and which can change fast with the wavelength. The mean index rises by 0.4979 from 656 to 486 nm, for an Abbe number of 4.9, which doesn't count, since the crystal absorbs at or near those wavelengths.", "Sunlight (AM1.5G) offers 26.2 mA/cm² above the band gap of 1.58 eV, of which a film 500 nm thick on a mirror, with no reflection at its front, absorbs 14.2 by direct transitions. With only the radiative loss of a perfect absorber with that gap, a film's efficiency would be 16.5%.", "Spin–orbit coupling, which is left out, narrows the least direct gap by 0.58 eV, and may move the onsets by as much. The absorption at 589 nm could then be much stronger. A solar cell's efficiency could be far from this one."]}, "run_times": {"this_property": ["HSE06 single point with band energies (12 atoms, 48 k-points, bands at 3 k-points): 31 s on 16 vCPUs (AMD EPYC).", "r²SCAN+rVV10 single point with independent-particle optics, 2 runs (12 atoms, 48 k-points): 38 s (1 k-point for the optics, 30 empty bands) and 20 min (71 empty bands) on 4 vCPUs (AMD EPYC).", "Together these used 93 vCPU-minutes."]}}